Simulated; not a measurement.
{"formula": "Fe2WAl", "space_group": "P4/mmm", "property": "magnetocrystalline anisotropy and orbital moments", "method": {"name": "r²SCAN with spin–orbit coupling, in the projected form, by second variation, summed by tetrahedra", "program": "dft", "known_error": "On 20 ferromagnetic metals in our tests, given their measured structures and orders, it had the measured easy direction for 16 and the anisotropy constant within a factor of two for 10, but another order can reverse its sign. r²SCAN has no unique form for spins that can tilt. On 60 random magnets with small cells, in the DFT code but with smearing, older PAW data and coarser k-meshes, the spin–orbit part in its multicollinear form, which we trust less, differed from the projected form's by a median of 21%, and had the other sign for 6. In the projected form, second variation came within 10% of self-consistent runs for 56 of the 58 of those that had both."}, "notes": ["In the calculated order, spins are opposed in all of the Fe–Fe pairs at 2.94 Å and in none at 2.96 Å. The real crystal's pattern can be another.", "With so heavy an element, second variation can be a third off a self-consistent result.", "The anisotropy is for 0 K, and includes the dipolar energy. We haven't tested the orbital moments against measurements.", "The remaining notes are on the crystal's structure and ground state.", "r²SCAN puts the magnetic metals Cr, Fe and Co too low in energy beside many of their compounds, so one that has been made can seem unstable, most of all where that element is among its competing phases.", "r²SCAN can give a metal moments that are too large, or that the real one lacks, and can choose the wrong order."], "caution": "The crystal's structure or ground state is in some doubt; see the notes after the results.", "structure": {"cell": {"a": 2.937, "c": 6.037}, "sites": [["Fe", "2g", 0, 0, 0.2547], ["W", "1c", 0.5, 0.5, 0], ["Al", "1d", 0.5, 0.5, 0.5]], "relaxed_in": "r²SCAN", "starting_structure": "a calculated one from the Open Quantum Materials Database"}, "values": {"anisotropy_constant_MJ_per_m3": 5.54, "anisotropy_energy_meV_per_magnetic_atom": 0.9, "easy_axis": "c", "direction_is_clear_of_the_k_point_error": true, "orbital_moments_μB": {"spins along c": {"Fe": 0.099}, "spins along a": {"Fe": 0.093}}}, "ground_state": {"method": "r²SCAN", "program": "dft", "energy_above_hull_meV_per_atom": 134, "magnetic_order": "antiferromagnetic"}, "notes_on_the_results": {"notes": ["Spin–orbit coupling is added to the collinear state by second variation. In r²SCAN the spin moments within atomic spheres are Fe ±2.14 μB.", "The easy axis is c. Spins at right angles to it, along a, cost 0.90 meV per magnetic atom more, so K = 5.54 MJ/m³, to within about 0.07 from the k-points and how they are summed.", "In meV per magnetic atom, the energy along a less that along c is made of +0.86 from spin–orbit coupling in second variation with smearing, +0.02 from removing the smearing and +0.02 from the dipolar fields between the atoms (without a sample's shape). Half the change in each element's spin–orbit energy is Fe +0.17, W +0.73, Al +0.00. That splits what two elements cause together equally between them, and would add up to the first part if second order were exact.", "Orbital moments are means over a site's atoms, projected on orthogonalised (Löwdin) atomic orbitals, in second variation, and positive where parallel to the atom's spin.", "The dipolar part is summed over the spin density of the run without spin–orbit coupling. It leaves out each atom's field on itself, taking an atom to be all the points that lie nearest to it.", "In its projected form, r²SCAN sees the spin density only along the direction that is being tested, so a tilt of the spins away from that direction has no exchange field.", "The finest k-mesh has 3,888 points. The directions' energies are summed on it by tetrahedra, which have no smearing but converge more slowly with the k-mesh. The density, the spin and orbital moments and the elements' shares have a Gaussian smearing of 0.1 eV. The PAW data and the cutoff, of 561 eV, are the defaults of the DFT code.", "The remaining notes are on the crystal's structure and ground state.", "Another structure of this formula, one from the Materials Project in space group Fm-3m, lies 70 meV per atom below the crystal."]}, "run_times": {"this_property": ["r²SCAN single point (8 atoms, 486 k-points, spin-polarised): 21 s on 4 vCPUs (Intel Xeon).", "NumPy and SciPy, dipolar sum over the spin density: 3 s on 4 vCPUs (Intel Xeon).", "r²SCAN single point with force-theorem magnetic anisotropy, continued from the converged state (8 atoms, 486 k-points, 3,888-point k-mesh for the non-self-consistent bands, spin-polarised): 3.6 min on 4 vCPUs (Intel Xeon).", "Together these used 16 vCPU-minutes."]}}